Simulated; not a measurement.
{"property": "adsorption energy", "adsorbate": "CF4", "adsorbate_name": "carbon tetrafluoride", "adsorbate_formula": "CF4", "surface": "bare θ-TaN(0001), ending in Ta", "series": ["Adsorption of the fluoromethanes on bare θ-TaN(0001), ending in Ta, changing the number of F", "Adsorption of the fluorocarbons on bare θ-TaN(0001), ending in Ta, changing the carbon frame", "Adsorption of compounds of C on bare θ-TaN(0001), ending in Ta, changing the ligands", "Adsorption of the compounds MF4 on bare θ-TaN(0001), ending in Ta, changing the central atom M"], "definition": "The energy of the slab with one adsorbate, less those of the relaxed clean slab and the free adsorbate, so that a negative one means binding. It has no zero-point, thermal or spin–orbit term.", "method": "Plane-wave PAW DFT, with a dipole correction and Gaussian smearing of 0.2 eV, extrapolated to none. r²SCAN+rVV10 relaxed the slabs at a cutoff of 570 eV with a shifted 2×2 mesh, and their energies are single points with a shifted 3×3 mesh. rev-vdW-DF2 and vdW-DF2 each relaxed the lowest structure and its references again, with no search of its own (so a looser form may be lower in it) and with the slab scaled to its own lattice, at 510 eV (570 for vdW-DF2). The free adsorbate is in a box, at Γ with 0.01 eV of smearing. The DFT code's cutoffs are the middle of a smooth edge, and its single points have its search for lower electronic states. The slab's runs have no spin.", "slab": "The slab was cut from the bulk crystal, with 7 atomic layers, and Ta outermost on both sides. The lowest 3 are held at the bulk's places. Its cell has 48 Ta and 36 N, and one adsorbate on one side, which is 1.12 per nm².", "search": "The learned potential PET-MAD with D3 and another learned potential proposed poses from 208 starts and 48 further moves. DFT took a few steps in 10 trials, and went on to relax 4. The search was for the whole molecule, and didn't look for its reactions, whose products may lie much lower. Starts were put in contact, so a barrier may lie between the gas and a structure here.", "known_errors": "Against 5 measured energies of small molecules on RuO₂, IrO₂ and TiN, r²SCAN+rVV10 failed our check. It missed them by 0.47 eV on average (41% of their mean), mostly binding too strongly. The other methods' errors in the energies were 31% in rev-vdW-DF2, 17% in vdW-DF2 and 36% in RPBE. None of those adsorbates had F. Against the RPA on its own structures, on Cu, Ru, Mo and TiN, r²SCAN+rVV10 bound molecules more strongly by 0.42 eV on average (44%, in 38 cases), and atoms and radicals by 0.45 eV (12%, in 17). rev-vdW-DF2 did so by 21% and 13%. In 70 random cases, two searches that were at least as thorough as this one differed by over 0.05 eV in five (by up to 1.2 eV, or about 50%), and in a sixth only one of them found a minimum with the molecule whole. So a lower structure is missed in a few per cent or more. In 25 cases, 1.3 to 2 times the area moved the energy by 0.02 eV on average (1%), and 0.19 at most. On ten metallic faces two more held layers moved CO's and O's energies by 0.06 eV on average (2%), and by 0.13 at most.", "notes": ["θ-TaN has the structure of WC, and isn't the usual hexagonal phase, ε. Barrier films are mostly cubic or amorphous.", "The energies here count from a higher, metastable form."], "adsorption_energy_eV": {"r²SCAN+rVV10": -0.2, "rev-vdW-DF2": -0.13, "vdW-DF2": -0.15}, "agreement": "The 3 functionals agree on the sign. They span 0.07 eV, or 35% of r²SCAN+rVV10's value.", "in_r²SCAN+rVV10": {"geometry": {"about": "A bond here is a distance within 0.4 Å of the sum of two covalent radii, or 0.3 Å with H.", "binding": "No atom of it is within bonding distance of the surface, and it has no ordinary hydrogen bond.", "pair_that_comes_nearest_to_a_bond_ang": {"adsorbate F to surface Ta": 3.59}, "height_of_its_lowest_F_over_the_outermost_Ta_ang": 3.56, "its_most_changed_bonds_free_and_adsorbed_ang": {"C–F": [[1.324, 1.322], [1.324, 1.326], [1.324, 1.325], [1.324, 1.325]]}, "largest_move_in_the_slab_but_for_H_ang": {"Ta": 0.0}, "shortest_distance_to_its_periodic_images_ang": 8.34}, "parts_of_the_energy_eV": {"straining_the_slab": 0.0, "straining_the_adsorbate": 0.0, "joining_the_two_in_those_shapes": -0.2}, "rVV10's_term_within_the_whole_eV": -0.16, "bader_charges_e": {"net_on_the_adsorbate's_atoms": -0.06}, "dipole_of_the_free_adsorbate_debye": 0.0, "work_function_clean_and_covered_eV": [5.23, 5.07], "d_band_centre_of_the_clean_site_from_the_fermi_level_eV": {"Ta": 1.42}, "vibrations": {"about": "Harmonic and unscaled. The slab is fixed. Modes against the surface are rough, and those under 100 cm⁻¹ aren't listed.", "free_per_cm": [1242, 1238, 1238, 901, 623, 623, 623, 429, 429], "adsorbed_per_cm": [1244, 1216, 1216, 897, 620, 620, 619, 428, 428], "change_of_zero_point_energy_on_adsorption_eV": 0.01}, "structure": {"about": "In Å, from the slab's nearest atom, with z along the outward normal.", "cell_ang": [[10.15, 0.0, 0.0], [-5.075, 8.79, 0.0], [0.0, 0.0, 26.0]], "adsorbate": ["C -1.69 -0.01 4.01", "F -2.31 -1.09 3.57", "F -1.69 -0.01 5.33", "F -0.44 -0.01 3.56", "F -2.32 1.07 3.57"], "nearest_atoms_of_the_slab": ["Ta 0.00 0.00 0.00", "Ta -2.54 -1.46 0.00", "Ta -2.54 1.47 0.00", "Ta 0.00 -2.93 0.00", "Ta -5.08 0.00 0.00", "Ta 0.00 2.93 0.00", "Ta -2.54 -4.39 0.00", "Ta 2.54 -1.47 0.00", "Ta -5.07 -2.93 0.00", "Ta 2.54 1.46 0.00"]}}, "as_the_other_functionals_relaxed_it": {"rev-vdW-DF2": {"lattice_longer_by_percent": 0.3, "distance_from_its_F_to_Ta_ang": 3.81}, "vdW-DF2": {"lattice_longer_by_percent": 2.7, "distance_from_its_F_to_Ta_ang": 3.86}}, "orbital_levels_from_the_vacuum_eV": {"about": "An empty level within 1.2 eV of the vacuum is left out.", "r²SCAN+rVV10": {"free_adsorbate": {"highest_filled": -10.92}}}, "runs_below": "They are those on the slab with its adsorbate, and any that ran out of memory. The references' had like inputs, and are left out with their warnings. The first steps were stopped after six on purpose, which the DFT code can call a failure.", "run_times": ["relaxations with a learned potential, and not DFT (89 atoms): 14 s on one shared H100.", "search for poses with the learned potential PET-MAD-S 1.6.0 and D3 (89 atoms): 689 s on 16 vCPUs (AMD EPYC).", "r²SCAN+rVV10 first steps from several poses in the DFT code, 3 runs (89 atoms): 836 to 1,442 s each on 8 vCPUs (AMD EPYC, Intel Xeon).", "r²SCAN+rVV10 relaxation, 4 runs (89 atoms): 154 to 339 s each on 8 vCPUs (AMD EPYC, Intel Xeon).", "r²SCAN+rVV10 forces at displaced structures, for vibrations, in the DFT code (89 atoms): 2,969 s on 8 vCPUs (Intel Xeon).", "run in the DFT code that needed more memory, 2 runs: 405 to 1,009 s each on 8 vCPUs (AMD EPYC, Intel Xeon).", "r²SCAN+rVV10 single point (89 atoms): 604 s on 16 vCPUs (AMD EPYC).", "r²SCAN+rVV10 single point (89 atoms): 1,340 s on 8 vCPUs (Intel Xeon).", "rev-vdW-DF2 relaxation (89 atoms): 321 s on 8 vCPUs (Intel Xeon).", "rev-vdW-DF2 single point (89 atoms): 150 s on 8 vCPUs (Intel Xeon).", "vdW-DF2 relaxation (89 atoms): 346 s on 8 vCPUs (AMD EPYC).", "vdW-DF2 single point (89 atoms): 201 s on 8 vCPUs (Intel Xeon)."]}